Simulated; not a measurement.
{"material": "amorphous SiO₂/largely crystalline HfO₂ with an oxide layer of 75% Ca and 25% Sn", "family": "dipole layers between amorphous silica and largely crystalline hafnia", "design": {"dopant": "Sn", "codopant": "Ca", "share": 75}, "added_cations_1e14_per_cm2": {"Ca": 5.44, "Sn": 1.81}, "method": "Learned potentials made this structure. NEP89 quenched the two films, and PET-MAD relaxed them, and then, with every mass set to 25 u, melted the middle of the stack at 5000 K, held it at 3200 K for 4.5 ps, cooled it to 1400 K in 9 ps and then to 100 K, and relaxed it. r²SCAN at 500 eV (PAW, Γ point, dipole correction) then relaxed it for up to 12 steps, towards 0.12 eV/Å. Atoms tagged 0 stayed where the potentials put them, and those tagged 2 moved as one body. The undoped stacks' and crystalline oxides' values were calculated beforehand in the DFT code, with the same PAW files. A threshold shift is the vacuum step of a blank, which is the same stack with a layer of HfO₂, less this stack's.", "check_against_measurements": "This method missed its check: for six elements, differences between mean shifts were 0.32 V off, where 0.25 was allowed and predicting no change gives 0.44. That supports a large change's direction, and not its size. The other quantities are unchecked. No measured shift was compared for Ca. No measured shift was compared for Sn.", "limits": "There is no silicon channel, gate metal or fixed charge, and the layer was put at the interface by hand. The potentials have no explicit long-range electrostatics. PET-MAD's energies favour large dipoles more than r²SCAN's do, so it probably exaggerates differences between layers. The slab's free faces can set its gap. The melt's height is fixed by an assumed volume for each oxide, which the added thickness mostly repeats.", "note": "This is one small glass. Its step scatters from glass to glass by 0.6 to 1.2 V, depending on the layer, so only the mean of many is a prediction. A state's shares are as the DFT code divides it among the atoms, and another division would give other shares.", "zero_of_the_shifts": "The blank only adds HfO₂ to HfO₂, which should shift nothing, yet its vacuum step lies 0.26 ± 0.05 V from that of the stack with no layer, for an unknown cause. So the zero of these shifts is unsure by about that much, and those from the blank were mostly more negative than the measured ones.", "threshold_shift_of_all_cells_V": {"mean": -0.666, "standard_error": 0.08, "cells": 123, "mean_from_the_stack_with_no_layer": -0.394}, "r2SCAN": {"vacuum_step_hafnia_less_silica_eV": -0.507, "slab_gap_eV": 3.222, "highest_filled_state_shares": {"O": 0.93, "Si": 0.0, "Hf": 0.03, "Ca": 0.04, "Sn": 0.0}, "lowest_empty_state_shares": {"O": 0.56, "Si": 0.03, "Hf": 0.06, "Ca": 0.07, "Sn": 0.29}, "threshold_shift_V": -1.037, "largest_force_left_eV_per_angstrom": 0.074, "dopants": {"Ca": {"effective_coordination_number": 4.74, "oxygen_bond_angstrom": 2.326, "share_of_its_oxygens_on_Si": 0.33, "share_of_its_oxygens_on_Hf": 0.62}, "Sn": {"effective_coordination_number": 4.42, "oxygen_bond_angstrom": 1.977, "share_of_its_oxygens_on_Si": 0.56, "share_of_its_oxygens_on_Hf": 0.22}}, "Si_O_Si_bridges": 44, "oxygens_on_one_Si": 8, "O_O_bonds": 0}, "structure_from_the_learned_potentials": {"cell_angstrom": [10.5, 10.5, 29.0], "elements": "O Si Si Si O O O Si O O O O O O O Si O O Si Si O O Si O O Si O O Si O Si O Si O Si O O O Si O O O O O Si Si O O O Si O O O O Si O O Si O O O O O Si O Si O Si Si Si O O O O O Hf O Hf O O Hf Hf Hf Hf Hf O O O Hf O O O O Hf O Hf O O O O O O O O O O O O O Hf O Hf Hf O Hf Hf O O O O Hf Hf O O O Hf O O Hf O Hf Hf Hf O O O Hf O O O O Hf O O O Ca O O Ca Sn O Ca Ca O O O O O O Ca Sn Ca", "tags": "111010100110101011000100100011101000011111101111011010101000010100111010111121111111212121222221221212221222122122211111211122211122221122122121111111111111111111", "positions_angstrom": [[2.002, 7.556, 14.292], [6.211, 9.729, 10.412], [2.708, 6.39, 13.444], [6.634, 8.382, 7.56], [2.533, 0.725, 12.228], [3.826, 2.789, 8.875], [7.408, 0.279, 10.756], [9.465, 2.589, 8.328], [0.504, 2.255, 7.864], [9.099, 6.441, 13.034], [0.321, 7.739, 11.236], [0.215, 10.23, 7.822], [5.988, 8.567, 11.546], [9.564, 5.928, 6.14], [4.787, 0.088, 10.578], [0.152, 10.073, 6.186], [0.94, 3.027, 11.746], [6.64, 2.824, 10.504], [8.408, 1.641, 5.891], [4.251, 2.934, 7.335], [5.741, 6.997, 7.562], [0.084, 0.623, 12.417], [5.97, 5.375, 7.483], [7.142, 5.053, 6.419], [7.228, 5.131, 11.625], [5.689, 0.572, 6.153], [8.088, 7.968, 7.017], [10.138, 7.206, 8.451], [1.142, 1.398, 11.539], [1.688, 5.518, 12.475], [6.352, 4.423, 10.484], [8.391, 1.663, 7.526], [3.708, 3.645, 10.235], [6.766, 9.087, 9.002], [2.854, 0.858, 6.199], [1.548, 0.157, 5.527], [4.211, 0.313, 5.483], [1.28, 0.944, 10.018], [10.047, 6.861, 10.028], [7.106, 10.349, 14.418], [4.786, 4.743, 10.72], [9.103, 8.97, 13.102], [2.322, 4.438, 10.132], [4.683, 4.481, 7.036], [9.383, 7.761, 12.089], [5.339, 7.815, 12.832], [4.838, 0.392, 15.777], [9.144, 2.229, 9.895], [3.076, 2.492, 6.274], [5.509, 0.027, 14.369], [10.442, 5.305, 10.427], [6.43, 4.784, 8.919], [8.589, 7.37, 10.66], [9.149, 4.119, 7.931], [7.643, 5.663, 13.121], [2.651, 0.53, 7.809], [3.968, 7.025, 12.562], [9.586, 7.378, 6.918], [9.504, 0.503, 5.492], [8.792, 3.213, 5.492], [6.974, 1.133, 5.302], [3.886, 2.535, 11.378], [6.045, 9.573, 6.647], [4.094, 0.999, 11.755], [5.433, 1.809, 7.19], [8.686, 4.574, 6.438], [8.207, 2.023, 12.431], [7.871, 1.85, 10.871], [1.174, 4.598, 11.251], [1.196, 0.878, 8.443], [4.987, 0.891, 13.103], [10.424, 8.464, 6.02], [8.367, 2.809, 19.78], [3.31, 10.182, 17.791], [1.492, 2.517, 20.13], [8.456, 6.786, 18.166], [10.165, 1.214, 21.882], [3.175, 3.628, 19.457], [4.912, 10.363, 19.64], [9.822, 5.384, 18.675], [4.826, 1.105, 17.934], [10.389, 3.675, 19.573], [10.13, 9.281, 19.544], [6.724, 9.417, 19.574], [6.665, 4.993, 23.271], [4.785, 5.02, 19.722], [4.916, 8.945, 23.635], [6.923, 5.402, 18.358], [4.916, 7.577, 22.165], [8.066, 2.853, 16.83], [3.161, 3.743, 21.685], [6.665, 6.461, 21.876], [10.168, 3.742, 21.688], [10.164, 4.992, 23.274], [3.163, 1.213, 21.88], [8.563, 1.438, 18.095], [4.912, 3.696, 23.636], [1.418, 8.942, 23.637], [1.567, 4.947, 19.702], [10.164, 6.461, 21.881], [4.914, 7.841, 20.01], [1.417, 3.695, 23.648], [1.414, 0.884, 23.698], [8.415, 0.888, 23.696], [1.488, 10.109, 16.022], [8.411, 6.14, 23.694], [6.672, 3.74, 21.688], [4.916, 0.886, 23.69], [4.863, 2.441, 20.05], [4.916, 2.327, 22.164], [6.672, 8.99, 21.682], [1.422, 0.774, 17.699], [1.414, 7.576, 22.162], [1.414, 6.138, 23.695], [8.416, 7.579, 22.163], [1.322, 6.476, 18.463], [1.04, 5.988, 16.468], [5.223, 6.56, 16.371], [5.597, 3.024, 17.762], [3.392, 5.266, 14.435], [10.165, 10.239, 23.268], [3.208, 9.114, 19.55], [1.436, 10.292, 19.484], [3.109, 7.589, 18.103], [3.167, 6.462, 21.88], [6.667, 10.242, 23.267], [10.167, 8.991, 21.681], [8.46, 10.465, 19.849], [6.376, 3.764, 19.475], [8.45, 7.87, 19.972], [1.414, 2.329, 22.171], [8.417, 2.331, 22.169], [3.164, 10.238, 23.267], [8.42, 3.696, 23.646], [10.323, 7.884, 18.021], [8.53, 6.967, 16.213], [3.164, 4.991, 23.272], [6.669, 1.213, 21.877], [6.513, 6.867, 13.479], [4.917, 6.138, 23.698], [8.418, 8.945, 23.638], [4.983, 6.547, 18.326], [3.164, 8.99, 21.68], [2.984, 2.207, 17.946], [3.246, 4.967, 17.736], [9.574, 3.377, 15.366], [5.002, 8.92, 14.057], [1.428, 3.028, 15.409], [0.049, 7.886, 15.568], [8.806, 0.437, 13.447], [7.719, 4.575, 14.268], [6.737, 8.051, 15.69], [3.299, 8.726, 15.97], [9.961, 10.489, 17.822], [1.406, 7.817, 20.065], [6.774, 0.404, 17.976], [0.018, 2.455, 17.986], [9.731, 1.192, 14.95], [6.652, 8.062, 18.051], [1.405, 1.035, 14.396], [2.385, 4.604, 15.988], [6.493, 4.423, 16.171]]}, "structure_after_r2SCAN": {"cell_angstrom": [10.5, 10.5, 29.0], "elements": "O Si Si Si O O O Si O O O O O O O Si O O Si Si O O Si O O Si O O Si O Si O Si O Si O O O Si O O O O O Si Si O O O Si O O O O Si O O Si O O O O O Si O Si O Si Si Si O O O O O Hf O Hf O O Hf Hf Hf Hf Hf O O O Hf O O O O Hf O Hf O O O O O O O O O O O O O Hf O Hf Hf O Hf Hf O O O O Hf Hf O O O Hf O O Hf O Hf Hf Hf O O O Hf O O O O Hf O O O Ca O O Ca Sn O Ca Ca O O O O O O Ca Sn Ca", "tags": "111010100110101011000100100011101000011111101111011010101000010100111010111121111111212121222221221212221222122122211111211122211122221122122121111111111111111111", "positions_angstrom": [[2.078, 7.345, 14.257], [6.213, 9.681, 10.416], [2.75, 6.23, 13.329], [6.634, 8.382, 7.56], [2.505, 0.644, 12.195], [3.826, 2.789, 8.875], [7.421, 0.208, 10.776], [9.465, 2.589, 8.328], [0.504, 2.255, 7.864], [9.126, 6.379, 13.007], [0.292, 7.693, 11.204], [0.215, 10.23, 7.822], [6.001, 8.462, 11.482], [9.564, 5.928, 6.14], [4.785, 0.021, 10.573], [0.152, 10.073, 6.186], [0.916, 2.97, 11.678], [6.652, 2.722, 10.404], [8.408, 1.641, 5.891], [4.251, 2.934, 7.335], [5.741, 6.997, 7.562], [0.045, 0.561, 12.379], [5.97, 5.375, 7.483], [7.142, 5.053, 6.419], [7.379, 4.956, 11.56], [5.689, 0.572, 6.153], [8.088, 7.968, 7.017], [10.138, 7.206, 8.451], [1.115, 1.344, 11.529], [1.626, 5.46, 12.417], [6.406, 4.325, 10.458], [8.391, 1.663, 7.526], [3.749, 3.591, 10.27], [6.766, 9.087, 9.002], [2.854, 0.858, 6.199], [1.548, 0.157, 5.527], [4.211, 0.313, 5.483], [1.28, 0.891, 10.01], [10.038, 6.801, 10.008], [7.089, 10.267, 14.393], [4.856, 4.647, 10.778], [9.032, 8.921, 13.016], [2.378, 4.403, 10.149], [4.683, 4.481, 7.036], [9.349, 7.699, 12.046], [5.368, 7.636, 12.722], [4.755, 0.053, 15.72], [9.157, 2.188, 9.886], [3.076, 2.492, 6.274], [5.494, -0.194, 14.326], [10.458, 5.243, 10.341], [6.43, 4.784, 8.919], [8.565, 7.269, 10.626], [9.149, 4.119, 7.931], [7.726, 5.501, 13.073], [2.651, 0.53, 7.809], [3.974, 6.897, 12.421], [9.586, 7.378, 6.918], [9.504, 0.503, 5.492], [8.792, 3.213, 5.492], [6.974, 1.133, 5.302], [3.902, 2.451, 11.388], [6.045, 9.573, 6.647], [4.071, 0.908, 11.756], [5.433, 1.809, 7.19], [8.686, 4.574, 6.438], [8.186, 1.968, 12.418], [7.884, 1.782, 10.858], [1.162, 4.529, 11.193], [1.196, 0.878, 8.443], [4.937, 0.726, 13.11], [10.424, 8.464, 6.02], [8.341, 2.287, 19.592], [3.265, 9.769, 17.714], [1.431, 1.986, 19.905], [8.427, 6.31, 17.973], [10.13, 0.651, 21.684], [3.133, 3.164, 19.28], [4.882, 9.835, 19.54], [9.791, 4.855, 18.378], [4.775, 0.676, 17.892], [10.344, 3.19, 19.385], [10.082, 8.778, 19.382], [6.682, 8.918, 19.418], [6.63, 4.43, 23.072], [4.768, 4.501, 19.547], [4.881, 8.382, 23.437], [6.905, 4.921, 18.183], [4.881, 7.014, 21.966], [8.003, 2.458, 16.745], [3.125, 3.179, 21.486], [6.63, 5.897, 21.678], [10.133, 3.179, 21.49], [10.129, 4.428, 23.075], [3.128, 0.65, 21.681], [8.507, 0.958, 17.897], [4.877, 3.132, 23.437], [1.382, 8.378, 23.438], [1.512, 4.448, 19.505], [10.129, 5.898, 21.682], [4.859, 7.297, 19.817], [1.382, 3.131, 23.449], [1.379, 0.321, 23.499], [8.38, 0.325, 23.498], [1.445, 9.758, 15.937], [8.376, 5.576, 23.496], [6.637, 3.177, 21.489], [4.881, 0.323, 23.491], [4.835, 1.91, 19.824], [4.88, 1.764, 21.966], [6.637, 8.427, 21.483], [1.379, 0.342, 17.65], [1.379, 7.013, 21.964], [1.378, 5.575, 23.496], [8.38, 7.015, 21.964], [1.301, 5.981, 18.25], [0.988, 5.528, 16.227], [5.241, 6.05, 16.198], [5.521, 2.589, 17.564], [3.466, 5.024, 14.187], [10.13, 9.675, 23.07], [3.17, 8.59, 19.386], [1.384, 9.76, 19.375], [3.074, 7.145, 17.869], [3.131, 5.899, 21.682], [6.632, 9.678, 23.068], [10.132, 8.427, 21.482], [8.416, 9.953, 19.686], [6.362, 3.268, 19.254], [8.428, 7.337, 19.784], [1.379, 1.766, 21.973], [8.382, 1.768, 21.971], [3.129, 9.674, 23.068], [8.385, 3.133, 23.448], [10.313, 7.398, 17.852], [8.511, 6.656, 16.058], [3.129, 4.427, 23.073], [6.633, 0.649, 21.679], [6.526, 6.661, 13.345], [4.881, 5.575, 23.499], [8.383, 8.381, 23.44], [4.941, 6.032, 18.145], [3.129, 8.426, 21.481], [2.936, 1.779, 17.783], [3.201, 4.566, 17.571], [9.76, 3.194, 15.643], [5.062, 8.696, 13.978], [1.549, 2.748, 15.196], [0.037, 7.554, 15.453], [8.779, 0.386, 13.449], [7.81, 4.412, 14.21], [6.679, 7.675, 15.6], [3.29, 8.475, 15.859], [9.927, 10.021, 17.685], [1.399, 7.26, 19.87], [6.718, -0.058, 17.83], [-0.023, 2.026, 17.75], [9.75, 1.014, 14.974], [6.607, 7.582, 17.891], [1.397, 0.731, 14.352], [2.491, 4.326, 15.732], [6.465, 3.95, 15.953]]}, "run_times": ["melt and quench of 2 cells with the learned potential PET-MAD, 64 runs (162 atoms): 1,901 to 6,134 s each on 4 vCPUs (AMD EPYC, Intel Xeon).", "r²SCAN relaxation, 128 runs (162 atoms): 123 to 1,045 s each on 16 vCPUs (AMD EPYC, Intel Xeon).", "HSE06 single point, 4 runs (162 atoms): 644 to 1,051 s each on 16 vCPUs (Intel Xeon)."]}